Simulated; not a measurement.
{"property": "capture of carriers at a defect's level", "host": "4H-SiC", "formula": "SiC", "space_group": "P6_3mc", "defect": "Mg on a site of Si next to P on a site of C", "symbol": "Mg_Si–P_C", "level": "(+2/+1)", "lies_on": "the quasi-cubic site of C and the quasi-cubic site of Si", "series": ["Capture at the levels of Mg_Si–P_C in 4H-SiC", "Capture at the (+2/+1) level of Mg_Si in 4H-SiC, alone and with a neighbouring defect", "Capture at the (+2/+1) level of P_C in 4H-SiC, alone and with a neighbouring defect"], "method": "Every value is calculated by DFT, and not measured, in our plane-wave PAW DFT code. Each is under its method's name: the screened hybrid HSE06; DD-r²SCAN, which is r²SCAN with a share of 1/ε∞ = 0.151 of unscreened exact exchange; the middle-range hybrid HISS; or plain r²SCAN, whose gap is too narrow. The cell has 160 sites, on r²SCAN's lattice, with a shifted 2×2×2 k-mesh and smooth cutoffs centred on 390 eV (HSE06, DD-r²SCAN, HISS and r²SCAN). Each charge's start came from a search of many sites, shapes and spins in r²SCAN and HSE06, on an earlier build. HSE06 relaxed those starts. To find two states that a downhill path joins, one charge's structure is then given the other charge and relaxed. Each method relaxed both states at those spins, and followed each along the line through the minima, with closed shells kept unpolarised. Lower electronic states were searched for at both minima's structures, and not at the other points. The points take a looser SCF tolerance than the default, which moved a test's energy by under 0.2 meV. Where the carrier leaves its orbital on the defect, the difference of the two curves is extended as a straight line. Levels have Kumagai and Oba's correction (Phys. Rev. B 89, 195205), and count from that method's own band edges. The ions beyond the cell are added, as a second vibration that a point charge displaces, to the relaxation energies, Huang–Rhys factors, light, barriers and cross-sections. Cross-sections follow Alkauskas, Yan and Van de Walle (Phys. Rev. B 90, 075202), on each method's anharmonic curves. All take HSE06's electron–phonon coupling with the bands within 26 meV of the edge, uncorrected for the cell's charge, and a point charge's Sommerfeld factor at HSE06's harmonic mean mass. That analysis is by our own code. There is no spin–orbit coupling, dispersion term, vibrational entropy or narrowing of the gap by vibrations.", "lab_check": {"result": "This kind missed most of the marks that were set before it was compared with measurements. Only its levels passed. The figures are HSE06's, mostly for Si, Ge and GaN, and no gate oxide or silicon nitride was checked.", "levels": "Passed in HSE06 and DD-r²SCAN, and missed in the other two. 55 of 57 were found, and missed by 0.13 eV on average (10% of the gap), and by up to 0.67. DD-r²SCAN's missed by 0.13, HISS's by 0.18 and r²SCAN's by 0.28. Differences within a host missed by 0.14 eV, which is 90% of their mean size, though those over 0.2 eV had the right sign in 93% of pairs. The only three in oxides (Ga₂O₃ and ZnO) were all about 0.4 eV too shallow (34 to 71% of their depth). HSE06's gaps of GaN and AlN are 8% too narrow, and the other hybrids' 5 to 16% too wide. Oxides' gaps may be further off.", "relaxation_energies": "Missed. 20 were too large by 0.17 eV on average (53% of the measured mean), as an offset and not a factor, and the other hybrids' were larger still. In GaN about 0.07 eV of that comes from how the measured ones are defined. Changes within a host were good to 28%, and those over 0.1 eV had the right sign in 96% of pairs. Ten phonon energies were 37% too low, largely as they leave out the ions beyond the cell.", "light": "Missed. All 16 energies were too low, by 0.45 eV on average (17%; DD-r²SCAN's missed by 12% and HISS's by 11%) and by up to 1.3 in ZnO, though changes over 0.2 eV within a host all had the right sign. Ten widths in GaN were within 11% on average, but their order was unreliable.", "cross_sections": "Missed badly. 30 of 44 got a value. The 16 that release under three times their relaxation energy were off by a median factor of 10, and by up to 10⁵. The other 14 were off by a median factor of about 6,000, and by up to 10¹⁰ or more, nearly all too low, as were all 7 at attractive centres.", "barriers": "Missed. The cross-sections' own had a value for only 11, which missed by 0.02 eV on average, or as much as their size. Of the 16 classical barriers on the curves, 8 were under 0.1 eV, and the rest were 0.12 to 2.3 eV. So a high barrier or a small cross-section here doesn't show that the real capture is slow."}, "known_error": "A random sample, of 69 levels of 25 defects, was repeated in HSE06 in a cell about twice as large, at one k-point. In gaps over 2 eV the levels moved by 0.3% of the gap on average, the relaxation energies by 1.5% of their mean and the barriers by 5% of theirs. In narrower gaps those were 1.3%, 7% and 27%, the last mostly in a few cases. Cross-sections typically moved under twofold, but at worst by over 10⁵ (in Ge). By the later, fuller set of those repeats, about one in nine distances between the minima, and one in seven Huang–Rhys factors, moved by 10% or more. Searching 26 crossings in all coordinates changed their barriers by about 20% of their mean, and lowered 5 by over 0.1 eV. In a small cell, VASP's HSE06 repeated 172 sums of the two relaxation energies to 0.3% of their mean in the wider gaps, and to 0.5% in the narrower. In one more it ended in another electronic state, and was 55% higher. A barrier that rests on an extended curve is rough. Searching 61 defects again, with three times the random moves, found a lower state at 7 of their 183 stable charges (4%).", "definitions": "Q is the mass-weighted distance along the straight line from the higher charge's minimum (x = 0) to the lower's (x = 1). A charge's relaxation energy is its energy at the other's structure above its own minimum. Its phonon energy is from the cell's curvature along Q about that minimum, and its Huang–Rhys factor counts the phonons in its relaxation. A barrier on the curves is the least classical energy at which the two states meet, with the carrier at its band's edge. Tunnelling or a crossing off the line can make a real activation energy far lower, and a repulsive centre's field adds to it. Marcus's is (released − λ)²/4λ, for the mean relaxation energy λ, where the two are within twofold. A capture is inverted if it releases more than the final charge's relaxation energy. Light's energies are vertical ones, between the level and that band's edge. They're given where they lie in the gap and both charges keep the carrier on the defect, and don't show that it glows. A width is at half height, for a Gaussian. It takes one vibration along the line for all those in the cell, and so is narrower than they would give wherever soft and stiff ones both take part. A cross-section is for direct capture by many phonons alone, into one final structure, and is the coefficient over √(3kT/m), with the density-of-states mass. It leaves out capture through excited or hydrogen-like states, other vibrations, Auger capture and light, so a real one can be far larger. The carrier is taken to be in its band, though many oxides trap holes by themselves. A host's atom between the sites, with an empty site beside it, has sometimes just swung aside by about 1 Å, with its bonds whole. A small v is a vacancy.", "notes_with_values_in_HSE06_unless_they_name_another_method": ["Some of these results are doubtful; see the notes after them."], "band_gap_eV": {"HSE06": 3.14, "DD-r²SCAN": 3.5, "HISS": 3.68, "r²SCAN": 2.61}, "level_above_valence_band_eV": {"HSE06": 0.06, "DD-r²SCAN": 0.22, "HISS": 0.3, "r²SCAN": -0.22}, "distance_between_the_minima_u½Å": {"HSE06": 0.9, "DD-r²SCAN": 0.92, "HISS": 0.97, "r²SCAN": 0.79}, "longest_move_of_an_atom_Å": {"HSE06": 0.07, "DD-r²SCAN": 0.07, "HISS": 0.08, "r²SCAN": 0.07}, "part_of_each_relaxation_energy_from_ions_beyond_the_cell_eV": 0.09, "states": [{"charge": 2, "net_spin_μB": 3, "structure_in_HSE06": "One Mg lies 0.70 Å from a 4-fold site of Si, with 4 C at 2.09 to 2.36 Å, 1 P at 2.39 Å and 3 Si at 2.65 to 2.66 Å. One P lies on a 4-fold site of C, with 3 Si at 2.17 Å and 1 Mg at 2.39 Å. Those two atoms are 2.39 Å apart.", "relaxation_energy_eV": {"HSE06": 0.35, "DD-r²SCAN": 0.38, "HISS": 0.45, "r²SCAN": 0.24}, "phonon_energy_meV": {"HSE06": 53, "DD-r²SCAN": 54, "HISS": 57, "r²SCAN": 48}, "Huang_Rhys_factor": {"HSE06": 5.7, "DD-r²SCAN": 6.1, "HISS": 7.1, "r²SCAN": 4.0}}, {"charge": 1, "net_spin_μB": 2, "structure_in_HSE06": "One Mg lies 0.64 Å from a 4-fold site of Si, with 4 C at 2.01 to 2.44 Å and 1 P at 2.36 Å. One P lies on a 4-fold site of C, with 3 Si at 2.14 to 2.17 Å and 1 Mg at 2.36 Å. Those two atoms are 2.36 Å apart.", "relaxation_energy_eV": {"HSE06": 0.39, "DD-r²SCAN": 0.42, "HISS": 0.49, "r²SCAN": 0.25}, "phonon_energy_meV": {"HSE06": 57, "DD-r²SCAN": 59, "HISS": 60, "r²SCAN": 51}, "Huang_Rhys_factor": {"HSE06": 6.0, "DD-r²SCAN": 6.4, "HISS": 7.3, "r²SCAN": 3.9}}], "electron_capture": {"reaction": "Mg_Si–P_C(+2) + e⁻ → Mg_Si–P_C(+1)", "centre": "attractive", "energy_released_eV": {"HSE06": 3.08, "DD-r²SCAN": 3.28, "HISS": 3.38, "r²SCAN": 2.83}, "barrier_rests_on_an_extended_curve_in": "HSE06, DD-r²SCAN, HISS and r²SCAN", "barrier_on_the_curves_eV": {"HSE06": "over 2.5", "DD-r²SCAN": "over 2.5", "HISS": "over 2.5", "r²SCAN": "over 2.5"}, "Marcus's_barrier_eV": {"HSE06": "over 2.5", "DD-r²SCAN": "over 2.5", "HISS": "over 2.5", "r²SCAN": "over 2.5"}, "emitted_light_eV": {"HSE06": 2.69, "DD-r²SCAN": 2.86, "HISS": 2.89, "r²SCAN": 2.57}, "its_width_at_0_K_eV": {"HSE06": 0.38, "DD-r²SCAN": 0.4, "HISS": 0.43, "r²SCAN": 0.3}, "doubts_on_the_cross_section": "In HSE06 the capture releases over three times its relaxation energy, where one vibration gives far too little, and other routes usually take over. An attractive centre often captures much faster through its hydrogen-like states.", "direct_multiphonon_cross_section_at_300_K_cm²": {"HSE06": "under 1e-24", "DD-r²SCAN": "under 1e-24", "HISS": "under 1e-24", "r²SCAN": "under 1e-24"}, "in_HSE06": {"coupling_eV_per_u½Å": 0.015, "coupling_taken_at": "Mg_Si–P_C(+1)", "Sommerfeld_factor_at_300_K": 19.0}}, "hole_capture": {"reaction": "Mg_Si–P_C(+1) + h⁺ → Mg_Si–P_C(+2)", "centre": "repulsive", "energy_released_eV": {"HSE06": 0.06, "DD-r²SCAN": 0.22, "HISS": 0.3, "r²SCAN": -0.22}, "barrier_on_the_curves_eV": {"HSE06": 0.06, "DD-r²SCAN": 0.02, "HISS": 0.01}, "Marcus's_barrier_eV": {"HSE06": 0.06, "DD-r²SCAN": 0.02, "HISS": 0.01, "r²SCAN": 0.22}, "absorbed_light_that_frees_the_carrier_eV": {"HSE06": 0.45, "DD-r²SCAN": 0.64, "HISS": 0.79}, "direct_multiphonon_cross_section_at_300_K_cm²": {"HSE06": 2.1e-18, "DD-r²SCAN": 1.3e-17, "HISS": 1.6e-17}, "its_range_among_the_hybrids_in_decades": 0.9, "in_HSE06": {"coupling_eV_per_u½Å": 0.051, "coupling_taken_at": "Mg_Si–P_C(+2)", "Sommerfeld_factor_at_300_K": 0.0028, "coefficient_at_300_K_cm³_per_s": 1.9e-11, "cross_section_cm²": {"150 K": 2.9e-19, "450 K": 5.6e-18}, "its_activation_energy_near_300_K_eV": 0.07}}, "agreement_between_methods": {"the_level_lies": {"in the gap's lower half": "HSE06, DD-r²SCAN and HISS", "outside the gap": "r²SCAN"}, "the_lower_barrier_on_the_curves_is": {"the hole's": "HSE06, DD-r²SCAN, HISS and r²SCAN"}, "the_electron's_capture_is": {"inverted": "HSE06, DD-r²SCAN, HISS and r²SCAN"}, "the_hole's_capture_is": {"not inverted": "HSE06, DD-r²SCAN, HISS and r²SCAN"}, "range_of_λ_among_the_hybrids_as_percent_of_its_mean": 24}, "atoms_in_HSE06": {"orbital_that_takes_the_carrier": "By Löwdin's projections at x = 0.5 and one k-point, which can make like atoms differ, it has 48% on C1 (mostly p) and 11% on P1 (mostly p), and 8% on the half of the atoms that is furthest from the defect.", "bonds_and_near_distances_that_change_most_Å_from_+2_to_+1": ["C4–Mg1 2.362 → 2.443", "C1–Mg1 2.092 → 2.015", "Si4–C1 1.893 → 1.819", "C1–Si5 1.854 → 1.815", "Si6–C1 1.855 → 1.816", "Si2–P1 2.172 → 2.138"], "columns": "atom | place at x = 0, in Å from the defect's middle | move to x = 1, in Å | moments at x = 0 and 1, in μB | Bader charges likewise", "nearest_atoms": ["Mg1 | 0.00 0.00 -1.19 | -0.03 0.01 0.07 | 0.17 0.12 | 1.64 1.63", "P1 | 0.00 0.00 1.19 | 0.04 -0.02 0.04 | 0.20 0.12 | -1.90 -1.97", "C1 | -1.81 1.04 -1.20 | 0.04 -0.03 -0.02 | 0.46 0.02 | -2.42 -2.88", "C2 | 0.00 -2.09 -1.20 | 0.00 0.00 -0.01 | 0.46 0.45 | -2.42 -2.43", "C3 | 1.82 1.05 -1.20 | 0.00 -0.01 0.00 | 0.46 0.46 | -2.42 -2.42", "Si1 | 0.00 1.98 2.07 | 0.00 -0.01 -0.01 | 0.02 0.02 | 2.79 2.79", "Si2 | 1.72 -0.99 2.08 | 0.01 -0.01 0.03 | 0.02 0.00 | 2.79 2.80", "Si3 | -1.72 -1.00 2.07 | 0.01 0.01 -0.01 | 0.02 0.02 | 2.79 2.78", "C4 | 0.00 0.00 -3.56 | -0.01 0.01 -0.02 | 0.05 0.04 | -2.84 -2.84", "Si4 | -1.62 0.93 -3.08 | -0.02 0.01 0.05 | 0.05 0.00 | 2.85 2.87", "Si5 | -1.56 2.73 -0.47 | -0.02 -0.05 -0.04 | 0.04 0.01 | 2.88 2.89", "Si6 | -3.15 -0.02 -0.48 | 0.03 0.04 -0.04 | 0.04 0.00 | 2.88 2.89", "C5 | -4.66 0.89 -1.12 | -0.02 0.00 0.00 | 0.04 0.00 | -2.82 -2.86"]}, "curves_in_HSE06": {"columns": "x | Q in u½Å | the cell's energy in eV above its own minimum, of Mg_Si–P_C(+2) | of Mg_Si–P_C(+1). Brackets mark a point that the curve leaves out, as one charge's electrons are changing their state there or before it, and a dash one that wasn't obtained.", "points": ["-3.14 | -2.83 | 2.588 | –", "-2.28 | -2.06 | 1.393 | –", "-1.48 | -1.34 | 0.597 | –", "-0.72 | -0.65 | 0.141 | (0.504)", "0.00 | 0.00 | 0.000 | 0.299", "0.25 | 0.23 | 0.017 | 0.172", "0.50 | 0.45 | 0.067 | 0.078", "0.75 | 0.68 | 0.150 | 0.020", "1.00 | 0.90 | 0.264 | 0.000", "1.67 | 1.51 | (0.689) | 0.146", "2.35 | 2.12 | (1.224) | 0.609", "3.03 | 2.74 | – | 1.407", "3.74 | 3.37 | – | 2.607"]}, "host_crystal": {"primitive_cell_Å": ["3.0779 0.0000 0.0000", "-1.5390 2.6655 0.0000", "0.0000 0.0000 10.0772"], "supercell_matrix": [[0, 4, 0], [2, -1, -1], [-5, -2, 0]], "nearest_image_Å": 12.3, "means_over_directions_in_r²SCAN": {"optical_permittivity": 6.64, "static_permittivity": 10.0, "mean_longitudinal_optical_phonon_meV": 121}, "masses_of_one_band_and_valley_in_HSE06": {"electron": {"density_of_states": 0.35, "harmonic_mean": 0.34}, "hole": {"density_of_states": 1.6, "harmonic_mean": 0.68}}}, "notes_on_the_results": {"notes_with_values_in_HSE06_unless_they_name_another_method": ["In the search for starts Mg_Si–P_C(+2) had another spin within 0.1 eV, so its spin is undecided.", "In the search for starts Mg_Si–P_C(+1) had another spin within 0.1 eV, so its spin is undecided.", "In r²SCAN the level lies outside the gap, so one of the two charges would give up its carrier to a band."]}, "run_times": ["HSE06 relaxation and search for lower electronic states in our DFT code, 3 runs (160 atoms): 28 to 37 s each on one H100.", "HSE06 in our DFT code: both charges' relaxations, the points of both curves, and the searches for lower electronic states (160 atoms): 212 s on one H100.", "HSE06 relaxation of the perfect supercell, and band edges in the primitive cell, in our DFT code (160 atoms): 12 s on one H200.", "HSE06 electron–phonon couplings with the band edges in our DFT code (160 atoms): 146 s on one H100.", "DD-r²SCAN in our DFT code: both charges' relaxations, the points of both curves, and the searches for lower electronic states (160 atoms): 219 s on one H100.", "DD-r²SCAN relaxation of the perfect supercell, and band edges in the primitive cell, in our DFT code (160 atoms): 15 s on one H100.", "HISS in our DFT code: both charges' relaxations, the points of both curves, and the searches for lower electronic states (160 atoms): 234 s on one H100.", "HISS relaxation of the perfect supercell, and band edges in the primitive cell, in our DFT code (160 atoms): 33 s on one H200.", "r²SCAN in our DFT code: both charges' relaxations, the points of both curves, and the searches for lower electronic states (160 atoms): 1,116 s on 32 vCPUs (AMD EPYC 9755).", "r²SCAN relaxation of the perfect supercell, and band edges in the primitive cell, in our DFT code (160 atoms): 17 s on 32 vCPUs (AMD EPYC)."]}